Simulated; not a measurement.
{"material": "amorphous Al₀.₈Ti₀.₂O₁.₆ on 4H-SiC", "family": "amorphous insulators on GaN and silicon carbide", "design": {"channel": "4H-SiC", "host": "Al", "guest": "Ti", "share": 0.2, "nitrogen": 0}, "what": "one periodic stack of amorphous Al₀.₈Ti₀.₂O₁.₆ and 4H-SiC(0001), with two interfaces", "formula": "Al32Ti8C120H24O76Si120", "method": "Quenched from the melt with the learned potential PET-MAD, and partly relaxed in r²SCAN with the channel's inner planes held. The barriers use this stack's line-up, HSE06 edges for the channel, and dielectric-dependent PBE0 edges for the vibrating glass. The channel is two mirrored halves, whose backs are capped with hydrogen and face each other across a gap.", "check_against_measurements": {"summary": "Barriers for holes were compared with 18 photoemission values from three groups, mostly of simple oxides on GaN. A change of insulator within one group's values was 0.63 eV off, against 1.03 eV for predicting no change, but among the metal oxides alone it was hardly better than predicting no change. Barriers for electrons failed the same check (1.6 eV off, no better than no change), and oxynitrides, the interface's own dipole and the other properties are unchecked.", "properties": {"barrier for holes": {"bar": "missed, with an error in a change of 0.63 eV, where 0.5 was allowed and predicting no change gives 1.03", "least_change_taken_as_resolved": "0.65 eV"}}, "failed": {"barrier for electrons": "an error in a change of 1.63 eV, against a bar of 0.50 and 1.60 for predicting no change"}}, "known_limit": "Against 12 measured cases on GaN and SiC, ten of this method's conduction edges were within about 0.8 eV, as often high as low. MgO's was about 3 eV too low, and that of an oxide of Al and Ti 1.5 eV too high. So a change in the barrier for electrons between insulators was no better than predicting none.", "caveats": ["By our own rule, a cell is partly crystallised if its cations' strongest Bragg peak is over half a perfect crystal's. Glassy ones have 0.15 to 0.4 of it, and some lie between.", "The hybrid's gaps of these glasses can miss those of real films by about 2 eV either way. Silica's is 9.9 eV against a measured 8.9 (Afanas'ev and Stesmans, 2000), and MgO's barriers on GaN are 2.3 eV for holes and 0.1 for electrons, against a measured 1.2 and 2.8 (Supardan and colleagues, 2019)."], "why_null": "On GaN, this method put the conduction edge about 3 eV too low for MgO, and 1.5 eV too high for an oxide of Al and Ti, so it gives no barrier for electrons for insulators like those.", "against_photoemission": "This very pair wasn't compared. In the check's Al₂O₃ on 4H-SiC, the insulator's conduction edge over the channel's valence edge is 0.82 eV below one group's measured value, and the barrier for holes is 0.71 eV above one group's measured value. This design may miss by another amount.", "quench_ps": 13.8, "partly_crystallised": false, "strongest_bragg_peak_of_the_cations": 0.236, "barriers_ev": {"electrons": null, "holes": 2.652}, "r2scan_gap_at_one_k_point_ev": 1.648, "largest_force_left_ev_angstrom": 0.187, "structure_from_learned_potential": {"lattice_angstrom": [[9.228, 5.328, 0.0], [-9.228, 5.328, 0.0], [0.0, 0.0, 43.198]], "sites_fractional": [["Si", 0.9998, 0.5023, 0.6349], ["Si", 0.1695, 0.8356, 0.6337], ["Si", 0.9964, 0.0066, 0.6363], ["Si", 0.1707, 0.3351, 0.6377], ["Si", 0.3325, 0.6696, 0.6357], ["Si", 0.3338, 0.1691, 0.6337], ["Si", 0.5005, 0.503, 0.6344], ["Si", 0.6658, 0.8395, 0.635], ["Si", 0.4998, 0.0055, 0.6318], ["Si", 0.6662, 0.3398, 0.6339], ["Si", 0.8326, 0.668, 0.6339], ["Si", 0.8291, 0.171, 0.6347], ["C", 0.1655, 0.6671, 0.6199], ["C", 0.333, 0.0028, 0.6184], ["C", 0.1653, 0.1689, 0.6211], ["C", 0.3321, 0.5015, 0.6212], ["C", 0.4989, 0.836, 0.62], ["C", 0.4995, 0.3365, 0.6194], ["C", 0.6661, 0.6716, 0.6203], ["C", 0.8318, 0.0048, 0.6201], ["C", 0.6663, 0.1725, 0.619], ["C", 0.8346, 0.5025, 0.6191], ["C", 0.0005, 0.839, 0.6215], ["C", 0.0021, 0.3348, 0.622], ["Si", 0.1663, 0.6664, 0.5763], ["Si", 0.3331, 0.0004, 0.5754], ["Si", 0.166, 0.1671, 0.5768], ["Si", 0.3325, 0.4997, 0.5769], ["Si", 0.4997, 0.8332, 0.5762], ["Si", 0.5, 0.3338, 0.576], ["Si", 0.6664, 0.6676, 0.5764], ["Si", 0.8332, 0.0008, 0.5764], ["Si", 0.6668, 0.1679, 0.5757], ["Si", 0.8337, 0.5003, 0.5759], ["Si", 0.0001, 0.8348, 0.5768], ["Si", 0.0009, 0.3335, 0.577], ["C", 0.1667, 0.5, 0.5617], ["C", 0.3333, 0.8333, 0.5617], ["C", 0.1667, 1.0, 0.5617], ["C", 0.3333, 0.3333, 0.5617], ["C", 0.5, 0.6667, 0.5617], ["C", 0.5, 0.1667, 0.5617], ["C", 0.6667, 0.5, 0.5617], ["C", 0.8333, 0.8333, 0.5617], ["C", 0.6667, 1.0, 0.5617], ["C", 0.8333, 0.3333, 0.5617], ["C", 0.0, 0.6667, 0.5617], ["C", 0.0, 0.1667, 0.5617], ["Si", 0.1667, 0.5, 0.5178], ["Si", 0.3333, 0.8333, 0.5178], ["Si", 0.1667, 1.0, 0.5178], ["Si", 0.3333, 0.3333, 0.5178], ["Si", 0.5, 0.6667, 0.5178], ["Si", 0.5, 0.1667, 0.5178], ["Si", 0.6667, 0.5, 0.5178], ["Si", 0.8333, 0.8333, 0.5178], ["Si", 0.6667, 1.0, 0.5178], ["Si", 0.8333, 0.3333, 0.5178], ["Si", 0.0, 0.6667, 0.5178], ["Si", 0.0, 0.1667, 0.5178], ["C", 0.1667, 0.6667, 0.5032], ["C", 0.3333, 0.0, 0.5032], ["C", 0.1667, 0.1667, 0.5032], ["C", 0.3333, 0.5, 0.5032], ["C", 0.5, 0.8333, 0.5032], ["C", 0.5, 0.3333, 0.5032], ["C", 0.6667, 0.6667, 0.5032], ["C", 0.8333, 0.0, 0.5032], ["C", 0.6667, 0.1667, 0.5032], ["C", 0.8333, 0.5, 0.5032], ["C", 0.0, 0.8333, 0.5032], ["C", 0.0, 0.3333, 0.5032], ["Si", 0.1667, 0.6667, 0.4595], ["Si", 0.3333, 0.0, 0.4595], ["Si", 0.1667, 0.1667, 0.4595], ["Si", 0.3333, 0.5, 0.4595], ["Si", 0.5, 0.8333, 0.4595], ["Si", 0.5, 0.3333, 0.4595], ["Si", 0.6667, 0.6667, 0.4595], ["Si", 0.8333, 0.0, 0.4595], ["Si", 0.6667, 0.1667, 0.4595], ["Si", 0.8333, 0.5, 0.4595], ["Si", 0.0, 0.8333, 0.4595], ["Si", 0.0, 0.3333, 0.4595], ["C", 1.0, 0.5, 0.4451], ["C", 0.1667, 0.8333, 0.4451], ["C", 0.0, 0.0, 0.4451], ["C", 0.1667, 0.3333, 0.4451], ["C", 0.3333, 0.6667, 0.4451], ["C", 0.3333, 0.1667, 0.4451], ["C", 0.5, 0.5, 0.4451], ["C", 0.6667, 0.8333, 0.4451], ["C", 0.5, 1.0, 0.4451], ["C", 0.6667, 0.3333, 0.4451], ["C", 0.8333, 0.6667, 0.4451], ["C", 0.8333, 0.1667, 0.4451], ["Si", 1.0, 0.5, 0.4012], ["Si", 0.1667, 0.8333, 0.4012], ["Si", 0.0, 0.0, 0.4012], ["Si", 0.1667, 0.3333, 0.4012], ["Si", 0.3333, 0.6667, 0.4012], ["Si", 0.3333, 0.1667, 0.4012], ["Si", 0.5, 0.5, 0.4012], ["Si", 0.6667, 0.8333, 0.4012], ["Si", 0.5, 1.0, 0.4012], ["Si", 0.6667, 0.3333, 0.4012], ["Si", 0.8333, 0.6667, 0.4012], ["Si", 0.8333, 0.1667, 0.4012], ["C", 0.1667, 0.6667, 0.3866], ["C", 0.3333, 0.0, 0.3866], ["C", 0.1667, 0.1667, 0.3866], ["C", 0.3333, 0.5, 0.3866], ["C", 0.5, 0.8333, 0.3866], ["C", 0.5, 0.3333, 0.3866], ["C", 0.6667, 0.6667, 0.3866], ["C", 0.8333, 0.0, 0.3866], ["C", 0.6667, 0.1667, 0.3866], ["C", 0.8333, 0.5, 0.3866], ["C", 0.0, 0.8333, 0.3866], ["C", 0.0, 0.3333, 0.3866], ["H", 0.1667, 0.6667, 0.3619], ["H", 0.3333, 0.0, 0.3619], ["H", 0.1667, 0.1667, 0.3619], ["H", 0.3333, 0.5, 0.3619], ["H", 0.5, 0.8333, 0.3619], ["H", 0.5, 0.3333, 0.3619], ["H", 0.6667, 0.6667, 0.3619], ["H", 0.8333, 0.0, 0.3619], ["H", 0.6667, 0.1667, 0.3619], ["H", 0.8333, 0.5, 0.3619], ["H", 0.0, 0.8333, 0.3619], ["H", 0.0, 0.3333, 0.3619], ["Si", 0.0004, 0.4998, 0.0021], ["Si", 0.1671, 0.8343, 0.0001], ["Si", 0.9986, 0.0001, 0.9982], ["Si", 0.1651, 0.3329, 0.9998], ["Si", 0.3334, 0.6657, 0.0], ["Si", 0.3346, 0.1697, 0.9991], ["Si", 0.5011, 0.5036, 0.9991], ["Si", 0.6666, 0.841, 0.998], ["Si", 0.504, 0.0062, 0.0015], ["Si", 0.6691, 0.3372, 0.0011], ["Si", 0.8371, 0.6701, 0.9983], ["Si", 0.8352, 0.1704, 0.003], ["C", 0.1682, 0.6683, 0.0144], ["C", 0.3343, 0.0026, 0.0139], ["C", 0.1659, 0.1659, 0.0132], ["C", 0.333, 0.4998, 0.0146], ["C", 0.4992, 0.835, 0.0141], ["C", 0.5008, 0.3362, 0.014], ["C", 0.6691, 0.6724, 0.0125], ["C", 0.8348, 0.0016, 0.0141], ["C", 0.6687, 0.1707, 0.0165], ["C", 0.8349, 0.5039, 0.0148], ["C", 0.0017, 0.8366, 0.014], ["C", 0.002, 0.3346, 0.0162], ["Si", 0.1672, 0.6671, 0.0584], ["Si", 0.3333, 0.0006, 0.0581], ["Si", 0.1664, 0.1662, 0.0577], ["Si", 0.3333, 0.4999, 0.0582], ["Si", 0.4999, 0.8332, 0.0581], ["Si", 0.4999, 0.3339, 0.058], ["Si", 0.6672, 0.668, 0.0573], ["Si", 0.8337, 0.9996, 0.0582], ["Si", 0.6669, 0.1674, 0.0593], ["Si", 0.8334, 0.5009, 0.0584], ["Si", 0.0001, 0.8341, 0.058], ["Si", 0.0006, 0.3335, 0.0591], ["C", 0.1667, 0.5, 0.0727], ["C", 0.3333, 0.8333, 0.0727], ["C", 0.1667, 1.0, 0.0727], ["C", 0.3333, 0.3333, 0.0727], ["C", 0.5, 0.6667, 0.0727], ["C", 0.5, 0.1667, 0.0727], ["C", 0.6667, 0.5, 0.0727], ["C", 0.8333, 0.8333, 0.0727], ["C", 0.6667, 1.0, 0.0727], ["C", 0.8333, 0.3333, 0.0727], ["C", 0.0, 0.6667, 0.0727], ["C", 0.0, 0.1667, 0.0727], ["Si", 0.1667, 0.5, 0.1166], ["Si", 0.3333, 0.8333, 0.1166], ["Si", 0.1667, 1.0, 0.1166], ["Si", 0.3333, 0.3333, 0.1166], ["Si", 0.5, 0.6667, 0.1166], ["Si", 0.5, 0.1667, 0.1166], ["Si", 0.6667, 0.5, 0.1166], ["Si", 0.8333, 0.8333, 0.1166], ["Si", 0.6667, 1.0, 0.1166], ["Si", 0.8333, 0.3333, 0.1166], ["Si", 0.0, 0.6667, 0.1166], ["Si", 0.0, 0.1667, 0.1166], ["C", 0.1667, 0.6667, 0.1312], ["C", 0.3333, 0.0, 0.1312], ["C", 0.1667, 0.1667, 0.1312], ["C", 0.3333, 0.5, 0.1312], ["C", 0.5, 0.8333, 0.1312], ["C", 0.5, 0.3333, 0.1312], ["C", 0.6667, 0.6667, 0.1312], ["C", 0.8333, 0.0, 0.1312], ["C", 0.6667, 0.1667, 0.1312], ["C", 0.8333, 0.5, 0.1312], ["C", 0.0, 0.8333, 0.1312], ["C", 0.0, 0.3333, 0.1312], ["Si", 0.1667, 0.6667, 0.1749], ["Si", 0.3333, 0.0, 0.1749], ["Si", 0.1667, 0.1667, 0.1749], ["Si", 0.3333, 0.5, 0.1749], ["Si", 0.5, 0.8333, 0.1749], ["Si", 0.5, 0.3333, 0.1749], ["Si", 0.6667, 0.6667, 0.1749], ["Si", 0.8333, 0.0, 0.1749], ["Si", 0.6667, 0.1667, 0.1749], ["Si", 0.8333, 0.5, 0.1749], ["Si", 0.0, 0.8333, 0.1749], ["Si", 0.0, 0.3333, 0.1749], ["C", 1.0, 0.5, 0.1893], ["C", 0.1667, 0.8333, 0.1893], ["C", 0.0, 0.0, 0.1893], ["C", 0.1667, 0.3333, 0.1893], ["C", 0.3333, 0.6667, 0.1893], ["C", 0.3333, 0.1667, 0.1893], ["C", 0.5, 0.5, 0.1893], ["C", 0.6667, 0.8333, 0.1893], ["C", 0.5, 1.0, 0.1893], ["C", 0.6667, 0.3333, 0.1893], ["C", 0.8333, 0.6667, 0.1893], ["C", 0.8333, 0.1667, 0.1893], ["Si", 1.0, 0.5, 0.2331], ["Si", 0.1667, 0.8333, 0.2331], ["Si", 0.0, 0.0, 0.2331], ["Si", 0.1667, 0.3333, 0.2331], ["Si", 0.3333, 0.6667, 0.2331], ["Si", 0.3333, 0.1667, 0.2331], ["Si", 0.5, 0.5, 0.2331], ["Si", 0.6667, 0.8333, 0.2331], ["Si", 0.5, 1.0, 0.2331], ["Si", 0.6667, 0.3333, 0.2331], ["Si", 0.8333, 0.6667, 0.2331], ["Si", 0.8333, 0.1667, 0.2331], ["C", 0.1667, 0.6667, 0.2477], ["C", 0.3333, 0.0, 0.2477], ["C", 0.1667, 0.1667, 0.2477], ["C", 0.3333, 0.5, 0.2477], ["C", 0.5, 0.8333, 0.2477], ["C", 0.5, 0.3333, 0.2477], ["C", 0.6667, 0.6667, 0.2477], ["C", 0.8333, 0.0, 0.2477], ["C", 0.6667, 0.1667, 0.2477], ["C", 0.8333, 0.5, 0.2477], ["C", 0.0, 0.8333, 0.2477], ["C", 0.0, 0.3333, 0.2477], ["H", 0.1667, 0.6667, 0.2725], ["H", 0.3333, 0.0, 0.2725], ["H", 0.1667, 0.1667, 0.2725], ["H", 0.3333, 0.5, 0.2725], ["H", 0.5, 0.8333, 0.2725], ["H", 0.5, 0.3333, 0.2725], ["H", 0.6667, 0.6667, 0.2725], ["H", 0.8333, 0.0, 0.2725], ["H", 0.6667, 0.1667, 0.2725], ["H", 0.8333, 0.5, 0.2725], ["H", 0.0, 0.8333, 0.2725], ["H", 0.0, 0.3333, 0.2725], ["Al", 0.7773, 0.1213, 0.7466], ["Ti", 0.0975, 0.9171, 0.7414], ["Ti", 0.2693, 0.7061, 0.8335], ["O", 0.8389, 0.4875, 0.7176], ["Al", 0.6782, 0.0299, 0.9416], ["O", 0.6756, 0.1717, 0.7214], ["Ti", 0.2905, 0.2207, 0.7691], ["Al", 0.2939, 0.2872, 0.9287], ["Al", 0.1639, 0.6941, 0.7703], ["O", 0.1724, 0.6484, 0.7286], ["O", 0.1578, 0.8301, 0.962], ["O", 0.271, 0.6385, 0.7916], ["O", 0.9785, 0.0209, 0.6748], ["O", 0.3166, 0.0861, 0.8635], ["O", 0.1293, 0.1426, 0.907], ["O", 0.4053, 0.9742, 0.9137], ["Al", 0.8253, 0.8841, 0.7035], ["O", 0.8707, 0.7081, 0.8196], ["O", 0.8849, 0.1833, 0.7821], ["O", 0.5235, 0.0297, 0.9638], ["O", 0.4366, 0.6224, 0.8304], ["O", 0.6728, 0.8647, 0.673], ["O", 0.6753, 0.355, 0.672], ["O", 0.024, 0.76, 0.7732], ["Ti", 0.4569, 0.017, 0.754], ["O", 0.6911, 0.5625, 0.7788], ["Al", 0.7127, 0.2976, 0.837], ["O", 0.3118, 0.8811, 0.7721], ["Al", 0.8661, 0.5734, 0.788], ["O", 0.2955, 0.0207, 0.7263], ["O", 0.7533, 0.3807, 0.7992], ["O", 0.7498, 0.1387, 0.84], ["O", 0.1289, 0.883, 0.9092], ["Al", 0.3339, 0.0048, 0.6873], ["Al", 0.7416, 0.0486, 0.8068], ["O", 0.3282, 0.6527, 0.9615], ["Al", 0.2391, 0.8196, 0.9256], ["O", 0.9234, 0.6325, 0.8821], ["Al", 0.7965, 0.3226, 0.6957], ["O", 0.6781, 0.3336, 0.9632], ["O", 0.3325, 0.6705, 0.6728], ["Al", 0.0619, 0.8696, 0.8119], ["O", 0.1606, 0.785, 0.8233], ["Al", 0.7006, 0.5299, 0.6987], ["O", 0.414, 0.3903, 0.791], ["O", 0.66, 0.8686, 0.9605], ["O", 0.8259, 0.6583, 0.671], ["Al", 0.5006, 0.1647, 0.9366], ["O", 0.8048, 0.1753, 0.6727], ["O", 0.6807, 0.1916, 0.9213], ["Al", 0.4439, 0.6103, 0.9377], ["Al", 0.9431, 0.0351, 0.9199], ["Al", 0.4642, 0.272, 0.8695], ["O", 0.4579, 0.1981, 0.7721], ["Al", 0.1437, 0.478, 0.9362], ["O", 0.0293, 0.9284, 0.8505], ["Al", 0.3607, 0.5348, 0.7929], ["O", 0.4953, 0.51, 0.9616], ["O", 0.5263, 0.7025, 0.9044], ["O", 0.5437, 0.4366, 0.7249], ["O", 0.1499, 0.5572, 0.8569], ["O", 0.5673, 0.3413, 0.8348], ["Al", 0.7627, 0.1899, 0.8832], ["O", 0.5811, 0.1728, 0.8697], ["Al", 0.9881, 0.8242, 0.9388], ["Al", 0.3484, 0.6955, 0.7125], ["O", 0.8573, 0.681, 0.961], ["Al", 0.1496, 0.0162, 0.8819], ["O", 0.9982, 0.008, 0.7292], ["Ti", 0.669, 0.7014, 0.8115], ["O", 0.1884, 0.3684, 0.7802], ["O", 0.4471, 0.2682, 0.9118], ["O", 0.7529, 0.8906, 0.8105], ["Al", 0.4239, 0.0034, 0.8729], ["O", 0.1554, 0.3278, 0.9619], ["O", 0.4132, 0.8572, 0.8546], ["O", 0.3426, 0.1753, 0.9608], ["O", 0.1597, 0.6371, 0.9151], ["O", 0.8294, 0.1739, 0.9647], ["O", 0.2473, 0.2602, 0.7285], ["O", 0.0007, 0.5159, 0.7767], ["O", 0.6231, 0.0361, 0.7757], ["Ti", 0.0277, 0.3589, 0.7672], ["O", 0.499, 0.016, 0.6703], ["Al", 0.631, 0.9986, 0.6957], ["O", 0.4058, 0.5735, 0.7251], ["Al", 0.5834, 0.6028, 0.7446], ["O", 0.5374, 0.67, 0.7776], ["O", 0.9709, 0.3742, 0.9141], ["Al", 0.5749, 0.3684, 0.7936], ["O", 0.4015, 0.3979, 0.8691], ["O", 0.7505, 0.9791, 0.723], ["O", 0.196, 0.8419, 0.671], ["O", 0.2943, 0.4572, 0.9182], ["O", 0.1534, 0.0401, 0.7857], ["Al", 0.8357, 0.3313, 0.9443], ["Al", 0.0737, 0.1808, 0.7063], ["O", 0.3355, 0.157, 0.6712], ["Ti", 0.8693, 0.7482, 0.8677], ["O", 0.8882, 0.8561, 0.9064], ["Al", 0.3814, 0.4127, 0.704], ["O", 0.801, 0.0616, 0.9075], ["O", 0.0215, 0.7825, 0.7142], ["O", 0.9916, 0.4955, 0.6732], ["O", 0.9879, 0.9852, 0.9588], ["O", 0.1857, 0.3252, 0.6767], ["O", 0.9956, 0.4782, 0.9645], ["O", 0.9748, 0.2687, 0.7274], ["O", 0.4624, 0.8876, 0.7205], ["Al", 0.0099, 0.5186, 0.8842], ["O", 0.7307, 0.7063, 0.7198], ["Al", 0.0187, 0.6218, 0.7042], ["Ti", 0.4701, 0.5838, 0.8706], ["O", 0.6688, 0.6615, 0.8563], ["O", 0.8452, 0.3719, 0.8666], ["O", 0.5056, 0.4954, 0.6719]]}, "structure_after_r2scan": {"lattice_angstrom": [[9.228, 5.328, 0.0], [-9.228, 5.328, 0.0], [0.0, 0.0, 43.198]], "sites_fractional": [["Si", 0.0013, 0.5005, 0.6347], ["Si", 0.172, 0.8351, 0.6334], ["Si", 0.9986, 0.004, 0.6356], ["Si", 0.1731, 0.3328, 0.6374], ["Si", 0.3343, 0.6673, 0.6356], ["Si", 0.3358, 0.1675, 0.6337], ["Si", 0.5022, 0.5015, 0.6341], ["Si", 0.6678, 0.837, 0.6345], ["Si", 0.5021, 0.0038, 0.6321], ["Si", 0.6672, 0.3382, 0.6333], ["Si", 0.833, 0.6675, 0.6337], ["Si", 0.8312, 0.1694, 0.6342], ["C", 0.1671, 0.6657, 0.6201], ["C", 0.3358, 0.0024, 0.6183], ["C", 0.1673, 0.167, 0.6208], ["C", 0.3338, 0.5, 0.621], ["C", 0.5005, 0.8347, 0.6202], ["C", 0.5006, 0.335, 0.6192], ["C", 0.667, 0.6699, 0.6198], ["C", 0.8337, 0.0033, 0.6199], ["C", 0.6677, 0.171, 0.6189], ["C", 0.8359, 0.502, 0.6193], ["C", 0.0019, 0.8369, 0.6213], ["C", 0.004, 0.3335, 0.6219], ["Si", 0.1665, 0.666, 0.5764], ["Si", 0.3338, 0.0005, 0.5754], ["Si", 0.1664, 0.1667, 0.5767], ["Si", 0.3328, 0.4994, 0.5768], ["Si", 0.4999, 0.833, 0.5763], ["Si", 0.5, 0.3334, 0.5759], ["Si", 0.6663, 0.6673, 0.5762], ["Si", 0.8335, 0.0006, 0.5763], ["Si", 0.6668, 0.1676, 0.5757], ["Si", 0.834, 0.5004, 0.576], ["Si", 0.0003, 0.8343, 0.5767], ["Si", 0.0013, 0.3332, 0.577], ["C", 0.1667, 0.5, 0.5617], ["C", 0.3333, 0.8333, 0.5617], ["C", 0.1667, 1.0, 0.5617], ["C", 0.3333, 0.3333, 0.5617], ["C", 0.5, 0.6667, 0.5617], ["C", 0.5, 0.1667, 0.5617], ["C", 0.6667, 0.5, 0.5617], ["C", 0.8333, 0.8333, 0.5617], ["C", 0.6667, 1.0, 0.5617], ["C", 0.8333, 0.3333, 0.5617], ["C", 0.0, 0.6667, 0.5617], ["C", 0.0, 0.1667, 0.5617], ["Si", 0.1667, 0.5, 0.5178], ["Si", 0.3333, 0.8333, 0.5178], ["Si", 0.1667, 1.0, 0.5178], ["Si", 0.3333, 0.3333, 0.5178], ["Si", 0.5, 0.6667, 0.5178], ["Si", 0.5, 0.1667, 0.5178], ["Si", 0.6667, 0.5, 0.5178], ["Si", 0.8333, 0.8333, 0.5178], ["Si", 0.6667, 1.0, 0.5178], ["Si", 0.8333, 0.3333, 0.5178], ["Si", 0.0, 0.6667, 0.5178], ["Si", 0.0, 0.1667, 0.5178], ["C", 0.1667, 0.6667, 0.5032], ["C", 0.3333, 0.0, 0.5032], ["C", 0.1667, 0.1667, 0.5032], ["C", 0.3333, 0.5, 0.5032], ["C", 0.5, 0.8333, 0.5032], ["C", 0.5, 0.3333, 0.5032], ["C", 0.6667, 0.6667, 0.5032], ["C", 0.8333, 0.0, 0.5032], ["C", 0.6667, 0.1667, 0.5032], ["C", 0.8333, 0.5, 0.5032], ["C", 0.0, 0.8333, 0.5032], ["C", 0.0, 0.3333, 0.5032], ["Si", 0.1667, 0.6667, 0.4595], ["Si", 0.3333, 0.0, 0.4595], ["Si", 0.1667, 0.1667, 0.4595], ["Si", 0.3333, 0.5, 0.4595], ["Si", 0.5, 0.8333, 0.4595], ["Si", 0.5, 0.3333, 0.4595], ["Si", 0.6667, 0.6667, 0.4595], ["Si", 0.8333, 0.0, 0.4595], ["Si", 0.6667, 0.1667, 0.4595], ["Si", 0.8333, 0.5, 0.4595], ["Si", 0.0, 0.8333, 0.4595], ["Si", 0.0, 0.3333, 0.4595], ["C", 1.0, 0.5, 0.4451], ["C", 0.1667, 0.8333, 0.4451], ["C", 0.0, 0.0, 0.4451], ["C", 0.1667, 0.3333, 0.4451], ["C", 0.3333, 0.6667, 0.4451], ["C", 0.3333, 0.1667, 0.4451], ["C", 0.5, 0.5, 0.4451], ["C", 0.6667, 0.8333, 0.4451], ["C", 0.5, 1.0, 0.4451], ["C", 0.6667, 0.3333, 0.4451], ["C", 0.8333, 0.6667, 0.4451], ["C", 0.8333, 0.1667, 0.4451], ["Si", 1.0, 0.5, 0.4012], ["Si", 0.1667, 0.8333, 0.4012], ["Si", 0.0, 0.0, 0.4012], ["Si", 0.1667, 0.3333, 0.4012], ["Si", 0.3333, 0.6667, 0.4012], ["Si", 0.3333, 0.1667, 0.4012], ["Si", 0.5, 0.5, 0.4012], ["Si", 0.6667, 0.8333, 0.4012], ["Si", 0.5, 1.0, 0.4012], ["Si", 0.6667, 0.3333, 0.4012], ["Si", 0.8333, 0.6667, 0.4012], ["Si", 0.8333, 0.1667, 0.4012], ["C", 0.1667, 0.6667, 0.3866], ["C", 0.3333, 0.0, 0.3866], ["C", 0.1667, 0.1667, 0.3866], ["C", 0.3333, 0.5, 0.3866], ["C", 0.5, 0.8333, 0.3866], ["C", 0.5, 0.3333, 0.3866], ["C", 0.6667, 0.6667, 0.3866], ["C", 0.8333, 0.0, 0.3866], ["C", 0.6667, 0.1667, 0.3866], ["C", 0.8333, 0.5, 0.3866], ["C", 0.0, 0.8333, 0.3866], ["C", 0.0, 0.3333, 0.3866], ["H", 0.1667, 0.6667, 0.3619], ["H", 0.3333, 0.0, 0.3619], ["H", 0.1667, 0.1667, 0.3619], ["H", 0.3333, 0.5, 0.3619], ["H", 0.5, 0.8333, 0.3619], ["H", 0.5, 0.3333, 0.3619], ["H", 0.6667, 0.6667, 0.3619], ["H", 0.8333, 0.0, 0.3619], ["H", 0.6667, 0.1667, 0.3619], ["H", 0.8333, 0.5, 0.3619], ["H", 0.0, 0.8333, 0.3619], ["H", 0.0, 0.3333, 0.3619], ["Si", 0.9957, 0.4921, 0.0011], ["Si", 0.1662, 0.8278, 0.0008], ["Si", 0.9966, 0.9942, 0.9979], ["Si", 0.1591, 0.328, 0.0004], ["Si", 0.3313, 0.6609, 0.9991], ["Si", 0.3316, 0.1678, 0.9999], ["Si", 0.4997, 0.4995, 0.9993], ["Si", 0.6617, 0.8351, 0.9975], ["Si", 0.4988, 0.0029, 0.002], ["Si", 0.6676, 0.3338, 0.0021], ["Si", 0.8361, 0.666, 0.9977], ["Si", 0.8302, 0.1618, 0.0025], ["C", 0.1653, 0.6609, 0.0141], ["C", 0.3303, 0.9994, 0.0144], ["C", 0.1626, 0.1621, 0.0133], ["C", 0.3309, 0.4961, 0.0142], ["C", 0.4956, 0.8316, 0.0138], ["C", 0.4994, 0.333, 0.0145], ["C", 0.6677, 0.6687, 0.0122], ["C", 0.832, 0.995, 0.0137], ["C", 0.6657, 0.1663, 0.0166], ["C", 0.8332, 0.5005, 0.0147], ["C", 0.0007, 0.8321, 0.0139], ["C", 0.9965, 0.3289, 0.0164], ["Si", 0.1666, 0.6652, 0.0581], ["Si", 0.3325, 0.0, 0.0583], ["Si", 0.1655, 0.1653, 0.0578], ["Si", 0.3329, 0.4995, 0.0579], ["Si", 0.4991, 0.8324, 0.0579], ["Si", 0.4998, 0.3335, 0.0583], ["Si", 0.6673, 0.6676, 0.0571], ["Si", 0.8333, 0.9984, 0.0579], ["Si", 0.6667, 0.1668, 0.0593], ["Si", 0.8334, 0.5005, 0.0583], ["Si", 0.9998, 0.8334, 0.0578], ["Si", 0.9994, 0.3326, 0.0591], ["C", 0.1667, 0.5, 0.0727], ["C", 0.3333, 0.8333, 0.0727], ["C", 0.1667, 1.0, 0.0727], ["C", 0.3333, 0.3333, 0.0727], ["C", 0.5, 0.6667, 0.0727], ["C", 0.5, 0.1667, 0.0727], ["C", 0.6667, 0.5, 0.0727], ["C", 0.8333, 0.8333, 0.0727], ["C", 0.6667, 1.0, 0.0727], ["C", 0.8333, 0.3333, 0.0727], ["C", 0.0, 0.6667, 0.0727], ["C", 0.0, 0.1667, 0.0727], ["Si", 0.1667, 0.5, 0.1166], ["Si", 0.3333, 0.8333, 0.1166], ["Si", 0.1667, 1.0, 0.1166], ["Si", 0.3333, 0.3333, 0.1166], ["Si", 0.5, 0.6667, 0.1166], ["Si", 0.5, 0.1667, 0.1166], ["Si", 0.6667, 0.5, 0.1166], ["Si", 0.8333, 0.8333, 0.1166], ["Si", 0.6667, 1.0, 0.1166], ["Si", 0.8333, 0.3333, 0.1166], ["Si", 0.0, 0.6667, 0.1166], ["Si", 0.0, 0.1667, 0.1166], ["C", 0.1667, 0.6667, 0.1312], ["C", 0.3333, 0.0, 0.1312], ["C", 0.1667, 0.1667, 0.1312], ["C", 0.3333, 0.5, 0.1312], ["C", 0.5, 0.8333, 0.1312], ["C", 0.5, 0.3333, 0.1312], ["C", 0.6667, 0.6667, 0.1312], ["C", 0.8333, 0.0, 0.1312], ["C", 0.6667, 0.1667, 0.1312], ["C", 0.8333, 0.5, 0.1312], ["C", 0.0, 0.8333, 0.1312], ["C", 0.0, 0.3333, 0.1312], ["Si", 0.1667, 0.6667, 0.1749], ["Si", 0.3333, 0.0, 0.1749], ["Si", 0.1667, 0.1667, 0.1749], ["Si", 0.3333, 0.5, 0.1749], ["Si", 0.5, 0.8333, 0.1749], ["Si", 0.5, 0.3333, 0.1749], ["Si", 0.6667, 0.6667, 0.1749], ["Si", 0.8333, 0.0, 0.1749], ["Si", 0.6667, 0.1667, 0.1749], ["Si", 0.8333, 0.5, 0.1749], ["Si", 0.0, 0.8333, 0.1749], ["Si", 0.0, 0.3333, 0.1749], ["C", 1.0, 0.5, 0.1893], ["C", 0.1667, 0.8333, 0.1893], ["C", 0.0, 0.0, 0.1893], ["C", 0.1667, 0.3333, 0.1893], ["C", 0.3333, 0.6667, 0.1893], ["C", 0.3333, 0.1667, 0.1893], ["C", 0.5, 0.5, 0.1893], ["C", 0.6667, 0.8333, 0.1893], ["C", 0.5, 1.0, 0.1893], ["C", 0.6667, 0.3333, 0.1893], ["C", 0.8333, 0.6667, 0.1893], ["C", 0.8333, 0.1667, 0.1893], ["Si", 1.0, 0.5, 0.2331], ["Si", 0.1667, 0.8333, 0.2331], ["Si", 0.0, 0.0, 0.2331], ["Si", 0.1667, 0.3333, 0.2331], ["Si", 0.3333, 0.6667, 0.2331], ["Si", 0.3333, 0.1667, 0.2331], ["Si", 0.5, 0.5, 0.2331], ["Si", 0.6667, 0.8333, 0.2331], ["Si", 0.5, 1.0, 0.2331], ["Si", 0.6667, 0.3333, 0.2331], ["Si", 0.8333, 0.6667, 0.2331], ["Si", 0.8333, 0.1667, 0.2331], ["C", 0.1667, 0.6667, 0.2477], ["C", 0.3333, 0.0, 0.2477], ["C", 0.1667, 0.1667, 0.2477], ["C", 0.3333, 0.5, 0.2477], ["C", 0.5, 0.8333, 0.2477], ["C", 0.5, 0.3333, 0.2477], ["C", 0.6667, 0.6667, 0.2477], ["C", 0.8333, 0.0, 0.2477], ["C", 0.6667, 0.1667, 0.2477], ["C", 0.8333, 0.5, 0.2477], ["C", 0.0, 0.8333, 0.2477], ["C", 0.0, 0.3333, 0.2477], ["H", 0.1667, 0.6667, 0.2725], ["H", 0.3333, 0.0, 0.2725], ["H", 0.1667, 0.1667, 0.2725], ["H", 0.3333, 0.5, 0.2725], ["H", 0.5, 0.8333, 0.2725], ["H", 0.5, 0.3333, 0.2725], ["H", 0.6667, 0.6667, 0.2725], ["H", 0.8333, 0.0, 0.2725], ["H", 0.6667, 0.1667, 0.2725], ["H", 0.8333, 0.5, 0.2725], ["H", 0.0, 0.8333, 0.2725], ["H", 0.0, 0.3333, 0.2725], ["Al", 0.8014, 0.1257, 0.7455], ["Ti", 0.1012, 0.8968, 0.7392], ["Ti", 0.2507, 0.6384, 0.8329], ["O", 0.8398, 0.4797, 0.7175], ["Al", 0.6332, 0.9908, 0.9377], ["O", 0.6891, 0.1681, 0.7216], ["Ti", 0.2991, 0.1945, 0.7673], ["Al", 0.2957, 0.2547, 0.9255], ["Al", 0.1744, 0.6743, 0.7715], ["O", 0.1844, 0.6418, 0.7282], ["O", 0.1624, 0.8131, 0.9627], ["O", 0.2489, 0.5662, 0.7876], ["O", 0.9837, 0.0151, 0.6743], ["O", 0.3219, 0.0365, 0.8665], ["O", 0.1306, 0.1127, 0.9059], ["O", 0.4316, 0.891, 0.9149], ["Al", 0.8293, 0.8724, 0.7027], ["O", 0.8861, 0.6869, 0.8174], ["O", 0.9077, 0.1882, 0.7813], ["O", 0.5073, 0.0274, 0.9642], ["O", 0.3747, 0.5428, 0.8342], ["O", 0.6776, 0.8593, 0.6727], ["O", 0.6764, 0.3527, 0.6716], ["O", 0.0287, 0.7414, 0.7698], ["Ti", 0.4744, 0.997, 0.7541], ["O", 0.7048, 0.545, 0.7762], ["Al", 0.7288, 0.2697, 0.8341], ["O", 0.3394, 0.8513, 0.7724], ["Al", 0.8768, 0.5518, 0.7835], ["O", 0.3021, 0.9981, 0.7268], ["O", 0.7689, 0.37, 0.799], ["O", 0.7771, 0.1281, 0.8387], ["O", 0.1484, 0.8525, 0.9104], ["Al", 0.3405, 0.0045, 0.687], ["Al", 0.7725, 0.0428, 0.8046], ["O", 0.3273, 0.6473, 0.9598], ["Al", 0.2493, 0.7742, 0.9288], ["O", 0.9195, 0.6107, 0.8816], ["Al", 0.7942, 0.3167, 0.6949], ["O", 0.6747, 0.3283, 0.9636], ["O", 0.3363, 0.6638, 0.6727], ["Al", 0.0787, 0.8412, 0.8093], ["O", 0.1572, 0.7283, 0.8142], ["Al", 0.7033, 0.5256, 0.6981], ["O", 0.432, 0.3625, 0.7907], ["O", 0.6449, 0.8529, 0.96], ["O", 0.8199, 0.6615, 0.6709], ["Al", 0.5196, 0.1841, 0.9422], ["O", 0.8069, 0.1721, 0.6722], ["O", 0.6723, 0.1762, 0.9222], ["Al", 0.4336, 0.5836, 0.9363], ["Al", 0.937, 0.0128, 0.9194], ["Al", 0.4765, 0.2186, 0.8687], ["O", 0.4727, 0.1759, 0.7692], ["Al", 0.128, 0.4376, 0.9349], ["O", 0.0481, 0.8951, 0.8491], ["Al", 0.3606, 0.4857, 0.7946], ["O", 0.4963, 0.5019, 0.9619], ["O", 0.5263, 0.661, 0.9027], ["O", 0.5474, 0.4245, 0.7237], ["O", 0.1092, 0.5049, 0.8547], ["O", 0.5602, 0.2677, 0.8315], ["Al", 0.76, 0.1664, 0.8846], ["O", 0.578, 0.1097, 0.8706], ["Al", 0.0045, 0.811, 0.939], ["Al", 0.3586, 0.6866, 0.7122], ["O", 0.862, 0.6743, 0.9605], ["Al", 0.153, 0.9777, 0.8832], ["O", 0.0077, 0.9936, 0.7287], ["Ti", 0.7095, 0.6976, 0.8059], ["O", 0.1998, 0.3138, 0.7809], ["O", 0.4421, 0.2258, 0.9109], ["O", 0.7914, 0.888, 0.804], ["Al", 0.4226, 0.9427, 0.8756], ["O", 0.1371, 0.3166, 0.9633], ["O", 0.3823, 0.7928, 0.8539], ["O", 0.3457, 0.1798, 0.9615], ["O", 0.1475, 0.5955, 0.9141], ["O", 0.8144, 0.1539, 0.9648], ["O", 0.258, 0.241, 0.7267], ["O", 0.0035, 0.4948, 0.7715], ["O", 0.6473, 0.029, 0.7751], ["Ti", 0.0639, 0.3562, 0.7666], ["O", 0.5053, 0.0145, 0.671], ["Al", 0.6445, 0.9962, 0.6951], ["O", 0.4074, 0.5579, 0.7259], ["Al", 0.5813, 0.5838, 0.7449], ["O", 0.5393, 0.6386, 0.7819], ["O", 0.9556, 0.3358, 0.9135], ["Al", 0.5851, 0.3368, 0.7926], ["O", 0.4572, 0.3798, 0.8689], ["O", 0.7718, 0.9836, 0.7214], ["O", 0.2051, 0.8459, 0.6701], ["O", 0.2868, 0.4198, 0.9184], ["O", 0.1705, 0.0132, 0.7847], ["Al", 0.8281, 0.307, 0.9449], ["Al", 0.0837, 0.1675, 0.7054], ["O", 0.3403, 0.1565, 0.6714], ["Ti", 0.8769, 0.73, 0.8651], ["O", 0.9106, 0.8451, 0.9039], ["Al", 0.3847, 0.3988, 0.7028], ["O", 0.7876, 0.0324, 0.9074], ["O", 0.024, 0.7667, 0.7111], ["O", 0.9917, 0.4889, 0.6731], ["O", 0.9893, 0.9724, 0.9583], ["O", 0.1919, 0.319, 0.6763], ["O", 0.9833, 0.4613, 0.9635], ["O", 0.9995, 0.2635, 0.7278], ["O", 0.483, 0.8763, 0.7202], ["Al", 0.9927, 0.4867, 0.8849], ["O", 0.7294, 0.6991, 0.7213], ["Al", 0.0249, 0.605, 0.7059], ["Ti", 0.4875, 0.5545, 0.8678], ["O", 0.6779, 0.6622, 0.8492], ["O", 0.8205, 0.3466, 0.8688], ["O", 0.5089, 0.4924, 0.6716]]}, "definitions": "The barrier for holes is the channel's valence edge less the insulator's, and that for electrons is the insulator's conduction edge less the channel's. By our own rule, the glass's valence edge passes over one filled level for every 20 anions, which in oxides usually puts it 0.2 to 0.7 eV under the highest, and with nitrogen can put it further. Its conduction edge passes over up to as many empty levels that are spread over fewer than ten atoms.", "run_times": ["r²SCAN and HSE06 on the channel's crystal (8 atoms): 8 s on 16 vCPUs (Intel Xeon).", "melt, quench and vibrations of the glass with PET-MAD, 6 runs (117 atoms): 1,139 to 1,204 s each on 4 vCPUs (Intel Xeon).", "r²SCAN relaxation of the glass in the DFT code, 6 runs (117 atoms): 172 to 680 s each on 16 vCPUs (AMD EPYC, Intel Xeon).", "levels of the glass in the DFT code, once with HSE06 and twice with dielectric-dependent PBE0, 6 runs (117 atoms): 210 to 465 s each on 16 vCPUs (AMD EPYC).", "melt and quench of the insulator on the channel with PET-MAD, 10 runs (284 atoms): 703 to 1,539 s each on 16 vCPUs (AMD EPYC, Intel Xeon).", "r²SCAN relaxation of the stack in the DFT code, 10 runs (380 atoms): 174 to 293 s each on 16 vCPUs (AMD EPYC, Intel Xeon)."]}